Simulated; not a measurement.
{"formula": "NpSe4Br6", "space_group": "P-1", "property": "relaxed structure and formation energy", "method": {"name": "r²SCAN+rVV10", "program": "dft", "known_error": "On compounds of Pa to Cm in our tests, with or without rVV10, it missed over 50 measured formation enthalpies by 0.07 to 0.08 eV per atom and 147 volumes by 2.2% on average."}, "notes": ["The values with spin–orbit coupling rest on a further run, with no atom moved and the spins started along c. All the others leave it out. With Pa to Cm we haven't tested the coupling's effect on the formation energy against measurement, and it can differ much between functionals and between programs.", "The hull is built from a list of measured and predicted phases of these elements, in the same method. Most of those were relaxed by a learned potential and then loosely by DFT, which in a few left the potential's cell as it was.", "In our tests the cohesive energies of Th to Cm missed by up to 1 eV per atom.", "The cohesive energy is relative to free atoms, and not to free molecules.", "A label such as Se1 counts that element's sites, in the structure's order.", "The formation energy is relative to α-Np, trigonal Se and solid Br₂.", "Our list of phases has no other structure of this formula, so none was compared.", "A partly filled 5f shell has several states in r²SCAN, and a calculation can end in one that is up to 0.1 eV per atom above the lowest, with another gap and another ranking of the magnetic orders.", "The moments on neptunium are the spins alone, without the orbital moment, which opposes the spin and is usually as large or larger. The real moments on neptunium, and their order, may be quite different, or they may vanish.", "Neptunium has no stable isotope, so this crystal is radioactive.", "r²SCAN+rVV10 can choose the wrong magnetic order, or give one to a crystal that really has none."], "caution": "Some of these results are doubtful; see the notes after them.", "values": {"formation_energy_eV_per_atom": -0.788, "energy_above_hull_meV_per_atom": 0, "cohesive_energy_eV_per_atom": 3.03, "band_gap_eV": 0.62, "gap_is_direct": false, "least_direct_gap_eV": 0.84, "density_g_per_cm3": 4.86, "volume_Å3_per_atom": 32.08, "magnetic_order": "ferromagnetic", "kind_of_order_is_decided_in_this_method": false, "net_moment_μB_per_formula_unit": 3.0, "formation_energy_with_spin_orbit_eV_per_atom": -0.785, "band_gap_with_spin_orbit_eV": 0.53, "dimensions_of_bonding": 0, "is_polar": false, "nearest_neighbours_Å": {"Se–Se": 2.32, "Np–Br": 2.73}, "neighbours": {"Np": "6 Br (2 at 2.73, 2 at 2.77 and 2 at 2.80 Å) [NpBr₆ octahedron]", "Se1": "2 Se at 2.32 Å (90° apart) and 2 Br at 3.14 and 3.22 Å", "Se2": "2 Se at 2.32 Å (90° apart) and 1 Br at 3.11 Å", "Br1": "1 Np at 2.77 Å and 1 Se at 3.11 Å", "Br2": "1 Np at 2.80 Å and 1 Se at 3.14 Å", "Br3": "1 Np at 2.73 Å"}, "lowest_mixture_of_other_formulas": [{"formula": "NpSe2Br12", "space_group": "C2/m", "share_of_atoms": 0.455, "formation_energy_eV_per_atom": -0.636, "structure_is_by_analogy": true}, {"formula": "Se", "share_of_atoms": 0.303}, {"formula": "NpBr3", "space_group": "P6_3/m", "share_of_atoms": 0.242, "formation_energy_eV_per_atom": -1.952, "structure_is_from": "the Materials Project"}], "energy_above_that_mixture_meV_per_atom": -25}, "structure": {"cell": {"a": 7.002, "b": 6.764, "c": 7.704, "alpha": 99.78, "beta": 92.98, "gamma": 99.96}, "sites": [["Np", "1a", 0, 0, 0], ["Se", "2i", 0.2878, 0.37, 0.5289], ["Se", "2i", 0.4584, 0.6978, 0.6395], ["Br", "2i", 0.0659, 0.6344, 0.8122], ["Br", "2i", 0.1758, 0.9238, 0.3107], ["Br", "2i", 0.3511, 0.1939, 0.9223]], "relaxed_in": "r²SCAN+rVV10", "before_relaxation": {"source": "a guess, made by putting other elements into another crystal's structure, and relaxing or resizing it with learned potentials", "space_group": "P-1", "cell": {"a": 7.323, "b": 7.356, "c": 7.79, "alpha": 104.75, "beta": 91.25, "gamma": 96.96}, "sites": [["Np", "1a", 0, 0, 0], ["Se", "2i", 0.2974, 0.395, 0.5281], ["Se", "2i", 0.4618, 0.6934, 0.6474], ["Br", "2i", 0.0764, 0.642, 0.8334], ["Br", "2i", 0.1903, 0.9777, 0.3087], ["Br", "2i", 0.3108, 0.1559, 0.8875]]}}, "notes_on_the_results": {"notes": ["DFT reaches this structure both by itself and after a learned potential has taken the relaxation's first steps. No distortion of lower symmetry was looked for, except any that an order of spins or orbitals brings, so the crystal may be unstable against one.", "Another state ties with parallel spins, which are shown by convention.", "The lowest orders that were compared lie within 1 meV per magnetic atom of each other, so in this method the crystal would order only below about 10 K, if at all, unless other pairs of spins couple more strongly.", "The crystal's relaxation moved far from the starting structure.", "The strongest bonds, judged by their lengths, form separate NpBr₆ and Se₄ groups, and the shortest contact between those is Se–Br at 3.11 Å.", "The magnetic order is undecided, since the lowest states are too close to rank with confidence.", "The gap depends on the order: in r²SCAN+rVV10 and on the same k-points, another state, with opposed spins and no net moment, has a gap that is 0.14 eV wider.", "The band gap is indirect, from the zone-boundary point k = (0, 0, 0.5) to the zone-boundary point k = (0.5, 0, 0). Both edges of the gap belong to the majority spin. The least direct gap within one spin lies at the zone-boundary point k = (0.5, 0, 0). r²SCAN puts the filled 5f levels of neptunium too high and the empty ones too low, so the real gap may be much wider than r²SCAN's, as it was by 1.5 to 2 eV in our tests of three dioxides. Here k is in the reciprocal axes of the conventional cell."]}, "run_times": {"relaxation_and_ground_state": ["The learned potential PET-OMat, first guess at the structure, which DFT may not use (11 atoms): 9 s on 4 vCPUs (AMD EPYC).", "r²SCAN+rVV10 single point, 20 runs (spin-polarised): from 24 s (11 atoms, 48 k-points, light settings) to 2.2 min (11 atoms, 144 k-points) on 16 vCPUs, summing to 16 min.", "r²SCAN+rVV10 single point (11 atoms, 40 k-points, light settings): 87 s on 4 vCPUs (Intel Xeon).", "r²SCAN+rVV10 relaxation, 7 runs (spin-polarised): from 66 s (11 atoms, 48 k-points, 2 steps) to 7.7 min (11 atoms, 48 k-points, 12 steps) on 16 vCPUs, summing to 22 min.", "r²SCAN+rVV10 single point with band energies, 4 runs (11 atoms, spin-polarised): from 50 s (40 k-points, bands at 16 k-points) to 4.2 min (120 k-points, bands at 231 k-points) on 16 vCPUs (Intel Xeon), summing to 8.4 min.", "r²SCAN+rVV10+SOC single point with band energies (11 atoms, 40 k-points, bands at 16 k-points): 15 min on 16 vCPUs (Intel Xeon).", "Together these used 17 vCPU-hours."]}}